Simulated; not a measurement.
{"formula": "BaCaZnP2", "space_group": "Cmc2_1", "property": "point defect", "of": {"defect": "La on Ca's site"}, "method": {"name": "HSE06 supercell at one k-point, with the atoms held where r²SCAN+rVV10 left them after a search in PBEsol, and corrected for its size", "program": "VASP 6.6.1, with our DFT code for the band gap and the permittivities, and pydefect 0.10.1 for the correction"}, "notes": ["Charges from +1 to −1 were calculated, in a supercell of 50 atoms whose images lie 10.9 Å apart. There, at one mean-value k-point, away from Γ, VASP relaxed ten defect structures with PBEsol, and then, with r²SCAN+rVV10, the best at each charge that the defect held. A relaxation stops, often at its first step in the second functional, once it is predicted to gain under 4 meV more in the first or 8 meV in the second, and that gain is counted. One that runs out of steps may have up to 50 meV left. The size correction (after Kumagai and Oba) uses a static permittivity of 15.6 to 18.4 by axis.", "Only the nearest neighbours are listed, so longer bonds may be left out.", "A shallow level's depth isn't the hybrid's own, since the model takes its mass and permittivity from the study in r²SCAN."], "caution": "Some of these results are doubtful; see the notes after them.", "structure": {"cell": {"a": 4.205, "b": 16.826, "c": 6.932}, "sites": [["Ba", "4a", 0, 0.2021, 0], ["Ca", "4a", 0, 0.0251, 0.2988], ["Zn", "4a", 0, 0.4114, 0.1404], ["P", "4a", 0, 0.1563, 0.5543], ["P", "4a", 0, 0.446, 0.5078]], "relaxed_in": "r²SCAN+rVV10", "starting_structure": "a calculated one from the Open Quantum Materials Database"}, "values": {"host_band_gap_eV": 1.19, "stable_charges": [1, 0], "transition_levels": [{"charges": "+1/0", "above_valence_band_eV": 1.18, "below_conduction_band_eV": 0.02, "kind": "shallow donor"}]}, "ground_state": {"method": "r²SCAN+rVV10", "program": "our DFT code", "energy_above_hull_meV_per_atom": 0, "magnetic_order": "none"}, "notes_on_the_results": {"notes": ["VASP then ran HSE06 on two of the defect's structures and on the perfect cell, with the atoms held. Those are the states that were stable in r²SCAN or might become so, with any other spin that lay lowest in PBEsol but that neither of the two could hold, and the hybrid hasn't tested any other charge. The valence-band top is the perfect cell's highest level, moved by r²SCAN's step from its k-point to the true top, and the gap of 1.2 eV is HSE06's by our DFT code.", "As the Fermi level rises through the gap, the defect's charge goes from +1 to 0. (+1/0) is shallow: no deeper state of its electron was found, and a hydrogen-like model with a calculated band mass of 0.34 free-electron masses binds it by roughly 0.016 eV. No negative state was found to be stable in the gap.", "Counting from the valence-band top, the study from r²SCAN+rVV10's energies, in the same gap, has (+1/0) shallow, about 0.016 eV from the conduction-band bottom by a hydrogen-like model.", "At a charge of +1, it has 5 P at 2.84 to 2.97 Å and 4 Zn at 3.12 to 3.40 Å, where Ca had 5 P at 2.83 to 2.95 Å and 4 Zn at 3.05 to 3.34 Å.", "In HSE06 some of the charge is in a band at a charge of 0, so that state is left out.", "Where La has a partly filled d or f shell, its levels are less sure, since its structures and spins come from semilocal functionals, and a hybrid too can misplace such a shell. At a charge of −1 the extra electrons spread widely from each of the search's usual starting structures that settled in PBEsol, whose conduction band lies too low. So four distorted starting structures were relaxed again at a k-point where that band lies 0.26 eV higher. None gave a settled structure with those electrons localised in the gap. A DX centre isn't ruled out.", "These further numbers aren't settled. A state at a charge of 0 isn't counted, since some of the charge is in a band. If it is counted, then by HSE06's own states, at +1 and 0, (+1/0) lies 0.19 eV inside the conduction band. The energy of so spread an electron depends on the cell. At its one k-point, the perfect crystal's lowest empty level lies 0.52 eV above the conduction-band bottom, and the electron gains up to 0.11 eV by exchange with itself.", "The remaining notes are on the crystal's structure and ground state.", "At its size, the gap in r²SCAN+rVV10 is typically 20 to 40% too narrow, by our tests, and can be under half the real one."], "on_the_method": {"known_error": "Twenty donors' levels were 0.13 eV from measured ones on average, but the eight deeper than 0.1 eV were 0.3 off and the worst 1.2."}}, "run_times": {"this_property": ["Our DFT code, r²SCAN single point, 2 runs (10 atoms): 11 s (48 k-points) and 21 s (162 k-points) on 4 vCPUs (AMD EPYC).", "Our DFT code, r²SCAN single point with band energies (10 atoms, 135 k-points, bands at 99 k-points): 15 s on 16 vCPUs (AMD EPYC).", "Our DFT code, r²SCAN single point with band energies (10 atoms, 135 k-points, bands at 8 k-points): 18 s on 4 vCPUs (AMD EPYC).", "Our DFT code, HSE06 single point (10 atoms, 80 k-points): 99 s on 16 vCPUs (AMD EPYC).", "Our DFT code, r²SCAN single point with band energies (10 atoms, 135 k-points, bands at 4 k-points): 17 s on 4 vCPUs (AMD EPYC).", "Our DFT code, r²SCAN DFPT Γ-point phonons, permittivity and Born charges with their ground state (10 atoms, 135 k-points, further k-points of its own for the field's response): 72 s on 16 vCPUs (AMD EPYC).", "pydefect, finite-size charge corrections, 10 runs: 1 to 3 s each on 4 vCPUs, summing to 21 s.", "Its runs, timed or not, include those on the perfect crystal, and the semilocal search for the defect's structures."]}}